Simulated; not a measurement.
{"formula": "ZnAlPS", "space_group": "R3m", "property": "Raman spectrum", "method": {"name": "harmonic modes at Γ, from force constants, Born charges and Raman tensors by perturbation theory in r²SCAN, with Placzek's formula for a powder's areas at 532 nm and 300 K, off resonance", "program": "The DFT code, with our own scripts for the modes, their symmetries and their areas", "known_error": "In our tests on 40 insulators, half of 110 measured Raman lines were met within 1.4%, and nine in ten within 7%; the line of largest area was the one that is measured strongest in 8 of 10 crystals (whose spectra we took from memory), and no efficiency was set against a measured one."}, "notes": ["Strongest means of largest area. Widths aren't calculated, and a narrow line may stand taller.", "Only a few kinds of bond are examined in naming a mode's motion, so it may also stretch others.", "The remaining notes are on the crystal's structure and ground state.", "The gap in r²SCAN is typically 20 to 30% too narrow, by our tests."], "caution": "Some of these results are doubtful; see the notes after them.", "values": {"lines_allowed_by_symmetry": 6, "strongest_line_cm-1": 245, "strongest_line_percent_of_area": 32, "strongest_line_efficiency_1e-9_per_cm_per_sr": 69, "total_efficiency_1e-9_per_cm_per_sr": 220, "lines": [{"frequency_cm-1": 92, "symmetry": "E", "area_percent_of_strongest": 21, "kinetic_energy_and_motion": "Zn 33%, P 33%, Al 29%"}, {"frequency_cm-1": 245, "symmetry": "A1", "area_percent_of_strongest": 100, "kinetic_energy_and_motion": "Zn 53%, S 29%, Al 15%"}, {"frequency_cm-1": 250, "symmetry": "E", "area_percent_of_strongest": 55, "kinetic_energy_and_motion": "S 74%, Zn 25%"}, {"frequency_cm-1": 361, "symmetry": "A1", "area_percent_of_strongest": 73, "kinetic_energy_and_motion": "P 70%, S 26%; stretches Zn–P"}, {"frequency_cm-1": 414, "symmetry": "A1", "area_percent_of_strongest": 17, "kinetic_energy_and_motion": "Al 67%, S 24%; stretches Al–S"}, {"frequency_cm-1": 456, "symmetry": "E", "area_percent_of_strongest": 44, "kinetic_energy_and_motion": "Al 53%, P 47%"}], "optical_modes_by_where_symmetry_allows_them": {"Raman and infrared": "3A1 + 3E"}, "mean_electronic_permittivity": 6.34}, "structure": {"cell": {"a": 3.847, "c": 18.768}, "sites": [["Zn", "3a", 0, 0, 0], ["Al", "3a", 0, 0, 0.4977], ["P", "3a", 0, 0, 0.1243], ["S", "3a", 0, 0, 0.6207]], "relaxed_in": "r²SCAN", "starting_structure": "a calculated one, made by putting other elements into a structure from the Materials Project or the Crystallography Open Database and relaxing it with the learned potential PET-OMat"}, "ground_state": {"method": "r²SCAN", "program": "dft", "energy_above_hull_meV_per_atom": 0, "magnetic_order": "none"}, "notes_on_the_results": {"notes": ["The line at 361 cm⁻¹ is 73% as strong as the strongest, so the calculation's error could make them change places.", "In the vibration at 245 cm⁻¹, with the largest move of an atom taken as 0.1 Å, the first-order changes of length include +0.02 Å for Al–S (2.31 Å long), +0.12 Å for Zn–P (2.33 Å long), +0.02 Å for Al–P (2.35 Å long) and −0.07 Å for Zn–S (2.38 Å long).", "With a least direct gap of only 2.60 eV in r²SCAN, the Raman strengths are rough, and in our test a gap of 1.2 eV gave ZnO the wrong strongest line. They grow fast as a gap narrows, so any error in the gap shows in them, and a laser of 2.33 eV that is near the real gap, or above it, gives other strengths, by resonance.", "Polar modes are given at their transverse frequencies, with only the Raman area that is scattered within about 15 cm⁻¹ of those. Their longitudinal and oblique waves scatter at other frequencies, up to 498 cm⁻¹, and are left out of the lines, the total and the shares.", "A separate calculation of its harmonic spectrum, by frozen waves, found no imaginary mode at its own wavevectors."]}, "run_times": {"this_property": ["r²SCAN DFPT Γ-point phonons, permittivity and Born charges with their ground state (4 atoms, 196 k-points, further k-points of its own for the field's response): 25 s on 4 vCPUs (AMD EPYC).", "r²SCAN DFPT Raman tensors and χ⁽²⁾ with their ground state (4 atoms, 6×6×6 k-mesh, 12×12×12 k-mesh for the density and further k-points of its own for the field's response): 44 s on 16 vCPUs (AMD EPYC).", "Together these used 13 vCPU-minutes."]}}